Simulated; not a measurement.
{"material": "amorphous Hf₉₀Mg₁₀ oxynitride with 15% N", "family": "amorphous high-κ oxides", "design": {"base": "Hf", "second": "Mg", "second_percent": 10, "third": null, "third_percent": 0, "fourth": null, "fourth_percent": 0, "nitrogen": 15}, "nominal_atomic_percent": {"Hf": 32.52, "Mg": 3.61, "N": 9.58, "O": 54.29}, "method": "One cell of this glass, which learned potentials quenched from the melt and DFT then relaxed. One cell's values scatter about the glass's. Springs kept the hot anions from pairing. So fast a quench leaves more disorder than a real glass has, and the composition may really crystallise or unmix. VASP then calculated the cells in r²SCAN+rVV10 at one k-point, without spin. A cell counts as relaxed if no force is over 0.15 eV/Å. A learned potential proposes how the ions follow a strain or a field, and directions in which it slides are pinned. That can leave one cell's modulus a fifth too high. The moduli are Voigt's averages, an upper bound. Neighbours are counted within 1.32 times the cation's usual distance to its three nearest anions, and their means are over the cations. The mean bond length averages each kind of bond's median. The formation energy is from the elements' crystals and molecules, whose runs had their own cutoff and k-meshes, with no correction. The electrons' responses are plain r²SCAN's. The spectrum is of independent electrons on a finer mesh, with the empty bands raised by HSE06's shift. Tauc's line is fitted where α is 30,000 to 200,000 per cm, and no gap is given where it ends well below the cells' lowest transitions. The index is at 633 nm, from ε∞ in a finite field, with that spectrum's dispersion.", "check_against_measurements": {"summary": "Against measurements on dense films and bulk glasses of oxides and oxynitrides, this method's mean error, and its root-mean-square error in a change, were: density 1% low and 5% (45 cases); Young's modulus 18% low and 21% (29 cases); index 1% high and 3% (34 cases); dielectric constant κ 3% low and 37% (76 cases); Tauc gap 13% low and 23% (31 cases, and 1 with no value). Over amorphous materials of all sorts, they were 1% high and 2% for 50 bond lengths, and 1% high and 13% for 53 coordination numbers. No formation energy or thermal conductivity was compared.", "properties": {"density": {"bar": "met", "least_change_taken_as_resolved": "12%"}, "Young's modulus": {"bar": "missed, with an error in a change of 21% (23% among films), against a bar of 11% and 64% for predicting no change", "least_change_taken_as_resolved": "26%"}, "refractive index": {"bar": "missed, with an error in a change of 4.1% among films, against a bar of 3.5% and 19% for predicting no change", "least_change_taken_as_resolved": "7%"}, "dielectric constant κ": {"bar": "missed, with an error in a change of 37% (45% among films), against a bar of 15% and 90% for predicting no change", "least_change_taken_as_resolved": "57%"}, "Tauc gap": {"bar": "missed, with an error in a change of 23%, against a bar of 9% and 39% for predicting no change", "least_change_taken_as_resolved": "26%"}, "mean bond length": {"bar": "missed, with an error in a change of 2.7% among films, against a bar of 2% and 22% for predicting no change", "least_change_taken_as_resolved": "4%"}, "mean coordination number": {"bar": "missed, with an error in a change of 13% (15% among films), against a bar of 10% and 69% for predicting no change", "least_change_taken_as_resolved": "17%"}}}, "atoms_in_the_cell": {"Hf": 34, "Mg": 3, "N": 10, "O": 56}, "density_g_per_cm3": 9.214, "youngs_modulus_gpa": 124.756, "mean_coordination": 5.919, "mean_bond_length_angstrom": 2.097, "formation_energy_ev_per_atom": -3.345, "bulk_modulus_gpa": 118.62, "shear_modulus_gpa": 47.088, "failures": [], "structure_from_the_learned_potential": {"cubic_cell_side_angstrom": 10.915, "positions_angstrom": {"Hf": [[6.431, 2.765, 8.162], [8.735, 2.73, 10.54], [3.989, 2.045, 2.741], [10.094, 6.313, 4.097], [3.627, 4.406, 8.342], [8.596, 8.797, 2.706], [6.886, 0.95, 5.397], [1.756, 7.496, 8.811], [2.653, 6.994, 3.355], [9.44, 3.372, 5.704], [9.556, 8.934, 8.783], [6.744, 9.512, 0.275], [3.46, 0.876, 8.745], [9.694, 10.411, 5.253], [0.317, 7.722, 0.545], [2.452, 5.026, 0.631], [7.786, 5.842, 7.447], [5.323, 3.893, 0.42], [5.801, 6.698, 2.337], [6.152, 10.178, 8.17], [0.656, 0.118, 10.593], [0.235, 4.347, 8.906], [1.765, 10.375, 6.664], [3.821, 9.798, 0.493], [1.707, 2.774, 5.659], [4.593, 10.02, 3.69], [4.946, 7.067, 9.534], [7.375, 8.272, 5.657], [8.054, 6.135, 10.812], [4.007, 8.311, 6.464], [10.716, 2.931, 2.365], [1.244, 10.455, 2.983], [7.391, 3.896, 2.876], [10.11, 1.245, 8.072]], "Mg": [[8.595, 0.726, 2.479], [5.125, 5.263, 5.475], [1.842, 6.124, 6.22]], "N": [[10.845, 3.074, 7.254], [3.187, 0.126, 2.492], [5.885, 1.087, 7.19], [4.209, 5.271, 10.209], [0.023, 2.933, 4.388], [6.886, 6.217, 9.251], [8.762, 2.529, 1.665], [5.19, 10.532, 9.977], [0.568, 8.874, 9.61], [6.789, 5.148, 1.222]], "O": [[10.62, 2.281, 9.912], [5.823, 2.759, 2.132], [3.566, 6.566, 7.935], [4.43, 2.64, 9.069], [5.521, 8.297, 7.873], [3.955, 5.677, 2.107], [9.252, 4.817, 3.085], [2.983, 2.92, 4.123], [0.636, 5.997, 7.8], [1.737, 6.736, 1.602], [9.321, 4.624, 10.054], [2.528, 4.32, 6.595], [5.299, 0.981, 4.159], [0.836, 4.18, 1.37], [1.087, 6.163, 10.274], [7.069, 7.812, 3.659], [5.53, 10.159, 1.777], [5.58, 9.214, 5.413], [3.644, 6.663, 5.236], [2.712, 0.371, 10.566], [9.466, 7.52, 10.347], [3.176, 9.787, 5.197], [8.676, 7.666, 7.356], [9.089, 1.272, 6.12], [3.633, 10.057, 7.733], [10.064, 10.338, 3.204], [1.113, 9.554, 1.087], [8.317, 10.216, 1.259], [9.278, 5.466, 5.736], [10.52, 10.089, 7.133], [0.486, 1.137, 1.602], [7.625, 9.44, 9.356], [3.198, 8.252, 10.087], [1.526, 8.597, 3.539], [2.67, 1.386, 6.755], [9.328, 8.309, 4.768], [1.891, 8.265, 6.861], [7.617, 2.724, 4.615], [5.322, 4.241, 7.184], [7.768, 10.072, 6.583], [1.277, 0.54, 8.558], [1.073, 6.015, 4.422], [6.734, 3.087, 10.184], [0.766, 0.18, 5.027], [4.31, 8.127, 2.931], [8.251, 1.731, 8.776], [3.494, 3.178, 1.093], [2.018, 3.854, 9.511], [10.014, 7.455, 2.266], [6.504, 6.536, 6.157], [9.79, 10.8, 9.658], [6.124, 5.224, 3.783], [7.84, 10.587, 4.06], [5.298, 7.976, 0.398], [7.533, 7.751, 1.217], [7.944, 3.842, 7.276]]}}, "structure_relaxed_by_dft": {"cubic_cell_side_angstrom": 10.896, "positions_angstrom": {"Hf": [[6.425, 2.756, 8.15], [8.731, 2.715, 10.493], [3.999, 2.04, 2.729], [10.089, 6.323, 4.104], [3.629, 4.403, 8.324], [8.549, 8.779, 2.708], [6.876, 0.949, 5.384], [1.742, 7.483, 8.802], [2.64, 6.969, 3.353], [9.408, 3.381, 5.661], [9.529, 8.922, 8.793], [6.703, 9.506, 0.281], [3.481, 0.866, 8.729], [9.672, 10.386, 5.248], [0.342, 7.703, 0.583], [2.447, 5.0, 0.613], [7.779, 5.817, 7.45], [5.318, 3.894, 0.413], [5.781, 6.703, 2.331], [6.153, 10.174, 8.156], [0.69, 0.075, 10.552], [0.236, 4.313, 8.891], [1.759, 10.351, 6.658], [3.767, 9.775, 0.547], [1.705, 2.761, 5.653], [4.593, 10.006, 3.697], [4.936, 7.082, 9.523], [7.354, 8.251, 5.674], [8.063, 6.131, 10.808], [4.003, 8.303, 6.455], [10.701, 2.926, 2.349], [1.246, 10.433, 3.0], [7.381, 3.9, 2.86], [10.093, 1.237, 8.03]], "Mg": [[8.627, 0.716, 2.456], [5.121, 5.26, 5.463], [1.853, 6.119, 6.224]], "N": [[10.845, 3.057, 7.204], [3.179, 0.132, 2.489], [5.851, 1.092, 7.165], [4.197, 5.277, 10.186], [0.026, 2.899, 4.372], [6.88, 6.241, 9.262], [8.748, 2.537, 1.645], [5.169, 10.512, 9.952], [0.576, 8.883, 9.619], [6.772, 5.157, 1.224]], "O": [[10.604, 2.305, 9.831], [5.832, 2.754, 2.109], [3.557, 6.569, 7.924], [4.44, 2.643, 9.062], [5.532, 8.285, 7.848], [3.942, 5.678, 2.098], [9.26, 4.785, 3.124], [2.974, 2.913, 4.102], [0.638, 5.974, 7.786], [1.675, 6.636, 1.645], [9.293, 4.63, 9.988], [2.55, 4.316, 6.574], [5.294, 0.992, 4.136], [0.783, 4.132, 1.248], [1.078, 6.166, 10.26], [7.004, 7.831, 3.671], [5.509, 10.17, 1.78], [5.568, 9.234, 5.424], [3.648, 6.663, 5.217], [2.727, 0.385, 10.55], [9.465, 7.545, 10.371], [3.147, 9.766, 5.164], [8.66, 7.651, 7.361], [9.072, 1.271, 6.092], [3.623, 10.016, 7.707], [10.048, 10.285, 3.2], [1.242, 9.514, 1.085], [8.3, 10.189, 1.255], [9.264, 5.475, 5.742], [10.493, 10.071, 7.127], [0.452, 1.092, 1.607], [7.607, 9.431, 9.355], [3.177, 8.23, 10.086], [1.477, 8.553, 3.526], [2.677, 1.375, 6.746], [9.287, 8.282, 4.762], [1.88, 8.249, 6.848], [7.582, 2.737, 4.61], [5.35, 4.267, 7.195], [7.766, 10.059, 6.571], [1.291, 0.527, 8.532], [1.076, 5.992, 4.438], [6.747, 3.114, 10.16], [0.762, 0.181, 5.024], [4.258, 8.145, 2.886], [8.222, 1.689, 8.754], [3.483, 3.183, 1.094], [2.031, 3.854, 9.495], [9.977, 7.427, 2.266], [6.494, 6.512, 6.159], [9.781, 10.795, 9.641], [6.11, 5.228, 3.774], [7.827, 10.565, 4.049], [5.269, 7.977, 0.416], [7.497, 7.734, 1.228], [7.965, 3.816, 7.278]]}}, "run_times": ["melt and quench on the learned potential PET-MAD-S 1.6 (with VASP's single points, to correct its pressure), 6 runs (102 to 105 atoms): 7,859 to 8,468 s each on 4 vCPUs (AMD EPYC).", "r²SCAN+rVV10 relaxation in VASP, 6 runs (102 to 105 atoms): 538 to 943 s each on 16 vCPUs (AMD EPYC).", "r²SCAN response to a field in VASP, 4 runs (102 to 105 atoms): 1,173 to 2,238 s each on 16 vCPUs (AMD EPYC, Intel Xeon).", "r²SCAN+rVV10 force constants in VASP, 4 runs (102 to 105 atoms): 662 to 1,241 s each on 16 vCPUs (AMD EPYC).", "r²SCAN+rVV10 elastic constants in VASP, 6 runs (102 to 105 atoms): 847 to 1,670 s each on 16 vCPUs (AMD EPYC, Intel Xeon).", "HSE06 levels in VASP, 4 runs (102 to 105 atoms): 222 to 404 s each on 16 vCPUs (AMD EPYC, Intel Xeon).", "r²SCAN optical spectrum in VASP, 4 runs (102 to 105 atoms): 431 to 937 s each on 16 vCPUs (AMD EPYC, Intel Xeon)."]}